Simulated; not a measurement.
{"formula": "Bi2InRhO6", "space_group": "P2_1/c", "property": "relaxed structure and formation energy", "method": {"name": "r²SCAN", "program": "dft", "known_error": "On oxides and halides in our tests, it missed measured formation enthalpies by 0.07 eV per atom and volumes by 1% on average. Its competing phases and elements may have used any of our builds. Put on one zero, their energies agreed within 0.13 meV per atom in nine of ten, but about one magnetic run in fifty ended in another state."}, "notes": ["The values with spin–orbit coupling rest on a further run, with no atom moved. All the others leave it out. In our tests on four compounds of Pb, formation energies lay 0.12 eV per atom below measured enthalpies on average without the coupling, and 0.03 below with it.", "The hull is built from a list of measured and predicted phases of these elements, in the same method. Most of those were relaxed by a learned potential and then loosely by DFT, which in a few left the potential's cell as it was.", "In our tests the cohesive energies of 22 transition metals missed by 0.4 eV per atom on average, and a compound carries its elements' errors in proportion.", "Without spin–orbit coupling, which lowers free atoms of Tl, Pb, Bi and Po, the cohesive energy is too high.", "A label such as O1 counts that element's sites, in the structure's order.", "Our list of phases has no other structure of this formula, so none was compared.", "The gap of an oxide of Zn, Cd, In or tetravalent Sn in r²SCAN is often half the real one."], "structure": {"cell": {"a": 5.552, "b": 5.931, "c": 9.597, "beta": 123.67}, "sites": [["Bi", "4e", 0.2384, 0.062, 0.7284], ["In", "2a", 0, 0, 0], ["Rh", "2d", 0.5, 0, 0.5], ["O", "4e", 0.1496, 0.0494, 0.2599], ["O", "4e", 0.2007, 0.6708, 0.024], ["O", "4e", 0.3653, 0.2222, 0.0715]], "relaxed_in": "r²SCAN", "before_relaxation": {"source": "a calculated one from the Alexandria database", "space_group": "P2_1/c", "cell": {"a": 5.615, "b": 5.999, "c": 9.711, "beta": 123.77}, "sites": [["Bi", "4e", 0.24, 0.0627, 0.7289], ["In", "2a", 0, 0, 0], ["Rh", "2d", 0.5, 0, 0.5], ["O", "4e", 0.1469, 0.0529, 0.2605], ["O", "4e", 0.1997, 0.6695, 0.024], ["O", "4e", 0.3727, 0.2201, 0.0751]]}}, "values": {"formation_energy_eV_per_atom": -1.288, "energy_above_hull_meV_per_atom": 45, "cohesive_energy_eV_per_atom": 4.23, "band_gap_eV": 1.24, "gap_is_direct": false, "least_direct_gap_eV": 1.28, "density_g_per_cm3": 9.24, "volume_Å3_per_atom": 13.15, "magnetic_order": "none", "formation_energy_with_spin_orbit_eV_per_atom": -1.197, "band_gap_with_spin_orbit_eV": 1.15, "least_direct_gap_with_spin_orbit_eV": 1.19, "dimensions_of_bonding": 3, "is_polar": false, "nearest_neighbours_Å": {"Rh–O": 2.05, "In–O": 2.17, "Bi–O": 2.31}, "neighbours": {"Bi": "6 O at 2.31 to 2.59 Å", "In": "6 O (2 at 2.17, 2 at 2.19 and 2 at 2.20 Å) [InO₆ octahedron, angles 80 to 100°]", "Rh": "6 O (2 at 2.05, 2 at 2.07 and 2 at 2.08 Å) [RhO₆ octahedron, angles 83 to 97°]", "O1": "1 Rh at 2.05 Å, 1 In at 2.17 Å and 2 Bi at 2.31 and 2.41 Å", "O2": "1 Rh at 2.07 Å, 1 In at 2.20 Å and 2 Bi at 2.31 and 2.38 Å", "O3": "1 Rh at 2.08 Å, 1 In at 2.19 Å and 2 Bi at 2.36 and 2.59 Å"}, "shortest_distances_of_other_pairs_Å": {"Bi–In": 3.18, "Bi–Rh": 3.25, "Bi–Bi": 3.73, "In–Rh": 4.0}, "lowest_mixture_of_other_formulas": [{"formula": "Bi12Rh12O41", "space_group": "Imm2", "share_of_atoms": 0.424, "formation_energy_eV_per_atom": -1.131, "structure_is_from": "the Materials Project"}, {"formula": "Bi2O3", "space_group": "P2_1/c", "share_of_atoms": 0.304, "formation_energy_eV_per_atom": -1.284, "structure_is_from": "the Materials Project"}, {"formula": "In2O3", "space_group": "Ia-3", "share_of_atoms": 0.25, "formation_energy_eV_per_atom": -1.851, "structure_is_from": "the Materials Project"}, {"formula": "Rh", "share_of_atoms": 0.022}], "energy_above_that_mixture_meV_per_atom": 45}, "notes_on_the_results": {"notes": ["DFT reaches this structure both by itself and after a learned potential has taken the relaxation's first steps. No distortion of lower symmetry was looked for, except any that an order of spins or orbitals brings, so the crystal may be unstable against one.", "Through its 6 O, Bi shares a face with 1 In, edges with 1 Bi and 2 Rh, and corners with 4 Bi (Bi–O–Bi 108 to 123°), 3 In and 2 Rh. Through its 6 O, In shares faces with 2 Bi, and corners with 6 Bi and 6 Rh. Through its 6 O, Rh shares edges with 4 Bi, and corners with 4 Bi and 6 In.", "The formation energy is relative to rhombohedral Bi, tetragonal In, fcc Rh and O₂ molecules.", "No moments survive from a start with parallel spins.", "The band gap is indirect, from the zone-boundary point k = (0.5, 0.5, −0.5) to Γ. The least direct gap lies at a point near k = (0.06, 0, −0.01). Here k is in the reciprocal axes of the conventional cell."]}, "run_times": {"relaxation_and_ground_state": ["The learned potential PET-MAD, first guess at the structure, which DFT may not use (20 atoms): 11 s on 4 vCPUs (AMD EPYC).", "r²SCAN single point, 3 runs (20 atoms): from 9 s (24 k-points) to 26 s (36 k-points, spin-polarised) on 4 vCPUs (AMD EPYC), summing to 60 s.", "r²SCAN single point (20 atoms, 150 k-points): 12 s on 16 vCPUs (AMD EPYC).", "r²SCAN relaxation, 2 runs (20 atoms): 8 s (24 k-points, 5 steps) and 14 s (36 k-points, 11 steps) on 16 vCPUs.", "r²SCAN single point with band energies, 3 runs (20 atoms, 36 k-points): from 7 s (bands at 40 k-points) to 13 s (bands at 51 k-points) on 16 vCPUs (AMD EPYC), summing to 31 s.", "r²SCAN+SOC single point with band energies (20 atoms, 24 k-points, bands at 14 k-points): 12 s on 16 vCPUs (AMD EPYC).", "Together these used 25 vCPU-minutes."]}}